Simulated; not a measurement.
{"formula": "LaYb4O(BO3)3", "space_group": "Cm", "property": "refractive index and optical absorption", "method": {"name": "r²SCAN by independent particles, moved to HSE06's gap, without excitons, local fields, phonons or spin–orbit coupling", "program": "dft"}, "notes": ["The remaining notes are on the crystal's structure and ground state.", "r²SCAN binds trivalent Yb too weakly, by about 0.6 eV for each Yb atom beyond its usual error, and divalent YbCl₂ by 0.4, in our tests against measurement.", "r²SCAN puts ytterbium's filled 4f states too high, so the real gap may be much wider than r²SCAN's."], "caution": "Some of these results are doubtful; see the notes after them.", "values": {"refractive_index_at_589_nm": null, "onset_of_direct_absorption_at_1_per_μm_eV": null}, "structure": {"cell": {"a": 8.161, "b": 16.042, "c": 3.66, "beta": 101.53}, "sites": [["La", "2a", -0.0027, 0, -0.0072], ["Yb", "4b", 0.1447, 0.3864, 0.3251], ["Yb", "4b", 0.2689, 0.1802, 0.6593], ["B", "2a", 0.3859, 0, 0.7005], ["B", "4b", 0.4531, 0.3035, 0.085], ["O", "2a", 0.2134, 0, 0.6065], ["O", "2a", 0.8141, 0, 0.4085], ["O", "4b", 0.0956, 0.1494, 0.0831], ["O", "4b", 0.2996, 0.3293, 0.8832], ["O", "4b", 0.4634, 0.2295, 0.2786], ["O", "4b", 0.471, 0.075, 0.7488]], "relaxed_in": "r²SCAN", "starting_structure": "a guess, made by putting other elements into another crystal's structure, and relaxing or resizing it with learned potentials"}, "ground_state": {"method": "r²SCAN", "program": "dft", "energy_above_hull_meV_per_atom": 54, "magnetic_order": "none"}, "notes_on_the_results": {"notes": ["The unshifted direct gap is under 0.15 eV. The dipoles grow as one over that gap, and a shift doesn't shrink them, so the absorption near the edge can be far too high. So none of the figures in these notes is given as a value.", "Optical spectrum by independent particles, in the DFT code with r²SCAN, without excitons, local fields, phonons or spin–orbit coupling. Every transition is moved up by 1.50 eV, which makes the least direct gap 1.58 eV, as in HSE06. That is also its band gap, to within 0.02 eV.", "The transition across r²SCAN's least direct gap, at Γ, is forbidden or nearly so: its Kane energy 2|p|²/m is under 0.01 eV. No transition at that point up to 3.0 eV higher has a mean Kane energy of 1 eV.", "Averaged over polarisations, absorption reaches 1 per μm (10⁴ cm⁻¹) at 1.58 eV, which is at the band gap of 1.57 eV, and 10 per μm at 1.71 eV. At 589 nm (2.10 eV) it is 22 per μm.", "The polarisations' onsets lie close together: their spread, from where one reaches 1 per μm to where all do, is 0.04 eV.", "Up to 9 eV, the mean ε₂, smoothed by 0.1 eV, has peaks of 5.7 at 1.9 eV and 5.1 at 2.7 eV.", "With the ions held, the mean permittivity is 5.44 in the static limit, for a long-wave index of 2.33 and a birefringence of 0.084. At 589 nm the mean refractive index is 2.02 (1.89 at 3° from c, 2.11 along b and 2.13 nearly perpendicular to the bc plane), with a birefringence of 0.235. That photon's energy lies above the direct gap, so the index there is the real part of a complex one, and can change fast with the wavelength. The mean index doesn't rise from 656 nm to 486, where it is 2.70 and 2.70, so it has no Abbe number.", "Sunlight (AM1.5G) offers 26.4 mA/cm² above the band gap of 1.57 eV, of which a film 500 nm thick on a mirror, with no reflection at its front, absorbs 26.0. With only the radiative loss of a perfect absorber with that gap, the film's efficiency would be 30.6%.", "The shift exceeds the gap that it corrects, so the strength of the absorption near the edge is uncertain. Local fields, which are strong in a molecule or a molecular ion, would lower the index most along its bonds, and can halve the birefringence. r²SCAN misplaces the f levels of La and Yb, so the transitions from or to them are unreliable.", "The remaining notes are on the crystal's structure and ground state.", "Spin–orbit coupling takes the ground state's density of states at the Fermi level from 0.00 to 1.49 per eV per atom."], "on_the_method": {"known_error": "Our tests don't cover a spectrum that fails its checks."}}, "run_times": {"this_property": ["HSE06 single point with band energies (18 atoms, 81 k-points, bands at 6 k-points): 5.0 min on 16 vCPUs (AMD EPYC).", "r²SCAN single point with independent-particle optics (18 atoms, 288 k-points, 72-point k-mesh for the optics, 172 bands, k·p interpolation between the k-points): 39 s on 16 vCPUs (AMD EPYC).", "r²SCAN single point with independent-particle optics (18 atoms, 288 k-points, 1 k-point for the optics, 53 empty bands): 45 s on 16 vCPUs (AMD EPYC).", "Together these used 1.7 vCPU-hours."]}}